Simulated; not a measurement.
{"formula": "La3Ag11", "space_group": "Immm", "property": "plasma frequency and Fermi velocity", "method": {"name": "r²SCAN", "program": "The DFT code and BoltzTraP2 26.3.1", "known_error": "In our tests on 28 metals, its plasma frequencies missed the measured ones by 13% in the median and were mostly too high, most of all in the magnets Fe and FeSn, at 1.7 and 2.6 times the measured."}, "notes": ["BoltzTraP2 interpolated the bands from 2349 irreducible k-points. The sums over the Fermi surface are at 300 K, without spin–orbit coupling. The plasma frequency is Drude's, unscreened. All electrons are taken to have one mean free path λ, which isn't calculated. Correlations that make electrons heavier are left out."], "values": {"plasma_frequency_eV": 3.5, "rms_fermi_velocity_1e5_m_per_s": 4.41, "resistivity_times_mean_free_path_1e-16_ohm_m2": 19.5, "lowest_plasma_frequency_eV": 2.94, "highest_plasma_frequency_eV": 4.36, "resistivity_times_mean_free_path_along_best_axis_1e-16_ohm_m2": 13.2, "resistivity_times_mean_free_path_along_worst_axis_1e-16_ohm_m2": 26.3}, "structure": {"cell": {"a": 4.67, "b": 9.675, "c": 13.713}, "sites": [["La", "2a", 0, 0, 0], ["La", "4i", 0, 0, 0.3029], ["Ag", "2d", 0.5, 0, 0.5], ["Ag", "4h", 0, 0.198, 0.5], ["Ag", "8l", 0, 0.2803, 0.1258], ["Ag", "8l", 0, 0.3581, 0.3281]], "relaxed_in": "r²SCAN", "starting_structure": "a calculated one from the Alexandria database"}, "ground_state": {"method": "r²SCAN", "program": "dft", "energy_above_hull_meV_per_atom": 37, "magnetic_order": "none"}, "notes_on_the_results": {"notes": ["The plasma frequency is 4.36 eV along a, 3.02 along c and 2.94 along b, with a root mean square of 3.50. On their own k-mesh, these sums have 0.53 states per eV and atom at the Fermi level.", "The resistivity times λ is 13.2 × 10⁻¹⁶ Ω m² along a, 25.1 along b and 26.3 along c, with a harmonic mean of 19.5."]}, "run_times": {"this_property": ["r²SCAN single point with band energies, 13 runs (14 atoms, 135 k-points): from 14 s (bands at 54 k-points) to 1.7 min (bands at 587 k-points) on 16 vCPUs (AMD EPYC), summing to 9.7 min.", "BoltzTraP2, band interpolation and Boltzmann transport, 5 runs (14 atoms): from 4 s (8 bands, 54 irreducible k-points) to 42 s (9 bands, 2,349 irreducible k-points) on 4 vCPUs (AMD EPYC), summing to 63 s.", "Together these used 2.6 vCPU-hours."]}}